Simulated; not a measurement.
{"formula": "Ba2MnAlS5", "space_group": "Cmc2_1", "property": "orbital make-up of the electronic states", "method": {"name": "r²SCAN+rVV10, with Löwdin's projections of the states", "program": "our DFT code", "known_error": "In our tests on 61 crystals, our DFT code and VASP agreed within 0.05 eV on a centre and 1 point on a share nine times in ten, but another choice of orbitals often changes a share by 10 to 60% of itself, and typically moves a centre by 0.1 eV, or by 0.3 for an early metal's d and 0.7 for a metal's p."}, "notes": ["Our DFT code projects the states on free atoms' orbitals, made orthogonal by Löwdin's method, and our own script averages over energy, so counts and shares are approximate.", "A shell's centre is the mean energy of the middle 80% of its filled states, over all its element's atoms, and its marks are the means around their 10% and 90% points. Its count includes its share of the bonds, so a formally empty shell has one too.", "Energies are from the valence-band top, and states are counted down to −12 eV, or −17 for Ba 5p, Al 3p and S 3p. A shell may have gaps between its marks, so its centre is a mean and needn't be a level. Weight in a distant band can pull a mark far out, and the centre too.", "The shares of the highest filled and the lowest empty state are means over any states that are degenerate with them. Those within 0.3 eV can differ, since a flatter band nearby can outweigh that state.", "The rest of the states lies in shells that aren't named, such as most elements' outer s, or in no orbital, as between the atoms. Most metals' empty p shells aren't projected on, so their neighbours' counts and shares take in part of that weight.", "The empty d shell of Ba is projected on for the shares, and not for the counts.", "The d shell of Ba is wide enough to take in part of the neighbours' states, so its weight in the filled states can be too high.", "These states are calculated without spin–orbit coupling, which would split Ba 5p.", "The remaining notes are on the crystal's structure and ground state.", "r²SCAN+rVV10 can choose the wrong magnetic order, or give one to a crystal that really has none."], "caution": "The crystal's structure or ground state is in some doubt; see the notes after the results.", "values": {"filled_shells": {"Ba 5p": {"electrons_per_atom": 6.0, "centre_eV": -12.4, "lower_mark_eV": -13.4, "upper_mark_eV": -11.2}, "Mn 3d": {"electrons_per_atom": 5.3, "centre_eV": -3.34, "lower_mark_eV": -4.3, "upper_mark_eV": -1.5}, "Al 3p": {"electrons_per_atom": 1.7, "centre_eV": null, "lower_mark_eV": null, "upper_mark_eV": -2.8}, "S 3p": {"electrons_per_atom": 5.1, "centre_eV": -2.59, "lower_mark_eV": -4.7, "upper_mark_eV": -1.1}}, "shares_within_0.3_eV_of_the_valence_band_top_percent": {"S 3p": 65, "Mn 3d": 26, "Ba 5d": 4, "Al 3p": 1, "the rest": 3}, "shares_within_0.3_eV_of_the_conduction_band_bottom_percent": {"S 3p": 56, "Mn 3d": 31, "Ba 5d": 6, "Al 3p": 1, "the rest": 6}, "shares_of_the_highest_filled_state_percent": {"S 3p": 66, "Mn 3d": 27, "Ba 5d": 5, "Al 3p": 1, "the rest": 2}, "shares_of_the_lowest_empty_state_percent": {"S 3p": 53, "Mn 3d": 32, "Ba 5d": 6, "Al 3p": 2, "the rest": 8}}, "structure": {"cell": {"a": 3.962, "b": 17.567, "c": 12.552}, "sites": [["Ba", "4a", 0, 0.119, 0], ["Ba", "4a", 0, 0.137, 0.3768], ["Mn", "4a", 0, 0.2094, 0.6622], ["Al", "4a", 0, 0.4297, 0.2504], ["S", "4a", 0, 0.0652, 0.6504], ["S", "4a", 0, 0.291, 0.0434], ["S", "4a", 0, 0.3105, 0.3117], ["S", "4a", 0, 0.3391, 0.6835], ["S", "4a", 0, 0.5015, 0.3937]], "relaxed_in": "r²SCAN+rVV10", "starting_structure": "a calculated one from the Alexandria database"}, "ground_state": {"method": "r²SCAN+rVV10", "program": "our DFT code", "energy_above_hull_meV_per_atom": 82, "magnetic_order": "antiferromagnetic"}, "notes_on_the_results": {"notes": ["Part of Al 3p lies far down, among the s bands, which pull its lower mark down to −13.5 eV, and can pull its centre too, which comes out at −7.39 eV, so neither is given as a value.", "The highest energy at which Ba 5p holds most of the states is −11.99 eV, with no empty range between that and the next filled states.", "The remaining notes are on the crystal's structure and ground state.", "Calculated moments can open a gap as narrow as this crystal's in one that is really a metal, as r²SCAN's do in TaSe₂, though a real gap may also be wider."]}, "run_times": {"this_property": ["Our DFT code, r²SCAN+rVV10 single point with density of states, 2 runs (18 atoms, 192 k-points, 980-point k-mesh for the density of states, spin-polarised): 5.9 to 7.0 min each on 16 vCPUs (Intel Xeon).", "Of these, the runs added for the analysis of the shells (methods run: r²SCAN+rVV10) used 94 vCPU-minutes.", "Of these, the runs added for the analysis of the band edges (methods run: r²SCAN+rVV10) used 1.9 vCPU-hours.", "A calculation may also rest on runs that weren't added for it."]}}